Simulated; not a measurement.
{"formula": "Lu5Co4Ge10", "space_group": "P4/mbm", "property": "electric field gradients and quadrupole couplings", "method": {"name": "r²SCAN", "program": "dft", "known_error": "In our tests on 74 crystals, 83 quadrupole couplings of various elements lay typically 10% from the measured ones, and within 25% four times in five, though small ones can be far off."}, "notes": ["The gradients are for atoms at rest. Vzz is the tensor's principal value of largest size. A coupling is the size of eQVzz/h, for the isotope's tabulated quadrupole moment Q (Stone, IAEA, INDC(NDS)-0833, 2021). A site's number counts its element's sites in the structure's order.", "Spin–orbit coupling is left out, which can move the gradients at and beside Lu. In our tests it moved some heavy elements' by next to nothing, and Bi's in Bi₂Se₃ by over half."], "caution": "Some of these results are doubtful; see the notes after them.", "values": {"sites": {"Lu1": {"Vzz_1e21_V_per_m2": 6.36, "asymmetry": 0.0, "isotope": "175Lu", "quadrupole_coupling_size_MHz": 537, "highest_NQR_line_MHz": 115}, "Lu2": {"Vzz_1e21_V_per_m2": -5.1, "asymmetry": 0.41, "isotope": "175Lu", "quadrupole_coupling_size_MHz": 431, "highest_NQR_line_MHz": 90.7}, "Lu3": {"Vzz_1e21_V_per_m2": 6.38, "asymmetry": 0.51, "isotope": "175Lu", "quadrupole_coupling_size_MHz": 539, "highest_NQR_line_MHz": 112}, "Co": {"Vzz_1e21_V_per_m2": 3.18, "asymmetry": 0.58, "Vzz_axis": "at right angles to c (towards a neighbouring Ge)", "isotope": "59Co", "quadrupole_coupling_size_MHz": 32.3, "highest_NQR_line_MHz": 6.69}, "Ge1": {"Vzz_1e21_V_per_m2": 4.95, "asymmetry": 0.83, "isotope": "73Ge", "quadrupole_coupling_size_MHz": 23.5, "highest_NQR_line_MHz": 3.68}, "Ge2": {"Vzz_1e21_V_per_m2": -11.9, "asymmetry": 0.3, "isotope": "73Ge", "quadrupole_coupling_size_MHz": 56.2, "highest_NQR_line_MHz": 9.29}, "Ge3": {"Vzz_1e21_V_per_m2": 19.3, "asymmetry": 0.29, "isotope": "73Ge", "quadrupole_coupling_size_MHz": 91.7, "highest_NQR_line_MHz": 15.2}}}, "structure": {"cell": {"a": 12.535, "c": 4.103}, "sites": [["Lu", "2a", 0, 0, 0], ["Lu", "4h", 0.1106, 0.6106, 0.5], ["Lu", "4h", 0.3234, 0.8234, 0.5], ["Co", "8i", 0.0253, 0.2446, 0], ["Ge", "4g", 0.4303, 0.9303, 0], ["Ge", "8i", 0.1554, 0.8002, 0], ["Ge", "8j", 0.0061, 0.165, 0.5]], "relaxed_in": "r²SCAN", "starting_structure": "a calculated one from the Materials Project"}, "ground_state": {"method": "r²SCAN", "program": "dft", "energy_above_hull_meV_per_atom": 0, "magnetic_order": "none"}, "notes_on_the_results": {"notes": ["By Löwdin's projections, Co's d orbitals hold 8.02 electrons, and dxy + dx²−y² − (dxz + dyz)/2 − dz² is +0.08, with z along the axis of Vzz. These counts move charge from anions to cations, so they compare only between sites with like neighbours, and to about 0.03 electron. A positive imbalance makes Vzz more positive, but uneven p orbitals, which aren't counted, often outweigh it.", "At Lu1, Lu2, Lu3, Ge1, Ge2 and Ge3, a coarser mesh of k-points may change the gradient by up to a quarter, or by 0.04 × 10²¹ V/m² where it is small.", "Where the asymmetry is near 1, Vzz's sign and axis say little."]}, "run_times": {"this_property": ["r²SCAN single point with electric field gradients, 2 runs (38 atoms): 69 s (80 k-points) and 2.3 min (144 k-points) on 16 vCPUs (Intel Xeon).", "r²SCAN single point (38 atoms, 144 k-points): 2.9 min on 16 vCPUs (Intel Xeon).", "Together these used 1.7 vCPU-hours."]}}